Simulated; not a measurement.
{"formula": "Pb4FeSb3O13", "space_group": "R3m", "property": "altermagnetism and spin splitting", "method": {"name": "r²SCAN+U (U = 2.5 eV on Fe)", "program": "dft", "known_error": "Its classing of a given order agreed with a second analysis for all 137 antiferromagnets in our tests, so it is as sure as the calculated order and structure."}, "notes": ["These values belong to the calculated collinear order, which may well not be the real one, and another order would have others.", "The values leave out spin–orbit coupling.", "The remaining notes are on the crystal's structure and ground state.", "In our tests on oxides, the gap in r²SCAN with a U missed measured ones by 0.5 eV on average, and was about as often too wide as too narrow.", "With spin–orbit coupling a gap in r²SCAN+U is usually too narrow, so it needn't be nearer the real one than the gap without.", "r²SCAN+U can choose the wrong magnetic order, or give one to a crystal that really has none."], "caution": "The crystal's structure or ground state is in some doubt; see the notes after the results.", "structure": {"cell": {"a": 7.457, "c": 18.097}, "sites": [["Pb", "3a", 0, 0, 0], ["Pb", "9b", 0.1649, 0.8351, 0.8365], ["Fe", "3a", 0, 0, 0.5014], ["Sb", "9b", 0.1662, 0.8338, 0.3359], ["O", "3a", 0, 0, 0.1256], ["O", "9b", 0.132, 0.868, 0.4409], ["O", "9b", 0.132, 0.868, 0.6919], ["O", "9b", 0.1986, 0.8014, 0.2301], ["O", "9b", 0.2027, 0.7973, 0.981]], "relaxed_in": "r²SCAN+U (U = 2.5 eV on Fe)", "starting_structure": "a calculated one from the Alexandria database"}, "values": {"is_altermagnet": false, "largest_spin_moment_within_a_sphere_μB": 4.05}, "ground_state": {"method": "r²SCAN+U", "program": "dft", "energy_above_hull_meV_per_atom": 0, "magnetic_order": "antiferromagnetic"}, "notes_on_the_results": {"notes": ["In the calculated order, spins are opposed in 2/3 of the Fe–Fe pairs at 7.41 Å and in 2/3 at 7.46 Å. The real crystal's pattern can be another.", "It isn't an altermagnet, since a translation takes one spin's atoms to the other's, which makes the two spins' bands the same at every k-point. None of the orders that were searched is one.", "The remaining notes are on the crystal's structure and ground state.", "The ground state's band edges weren't searched for again with spin–orbit coupling, so its gap with that may be too wide."]}}